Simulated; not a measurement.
{"formula": "Y2CrZnC", "space_group": "P4/mmm", "property": "optical response and colour of a metal", "method": {"name": "r²SCAN", "program": "dft", "known_error": "In our tests on 21 metals, its reflectance near 633 nm missed the measured one by 4 percentage points in the median, but by 19 to 28 in copper, TiN and AuAl₂, and in an earlier test by 38 in VN."}, "notes": ["The spectrum is that of independent particles, without local fields or spin–orbit coupling. The free electrons' damping isn't calculated, but taken as 0.1 eV. The transitions between bands are smeared by 0.1 eV, and their lifetimes, which would smooth peaks and dips, are left out.", "A reflectance is a flat surface's at normal incidence, and the colour is that of its mirror reflection in daylight. They and ε are means over polarisations. The film is free-standing and has that mean ε, and the sunlight is AM1.5G. The sphere is far smaller than the wavelength, and a value for a range is a mean over photon energy. The dip is the lowest clear local minimum from 390 to 750 nm, and its place is only rough.", "These are the figures of the magnetic order that is given, and can change much with that order. The plasma energy and colour can be far off if the moments are false.", "The lowest plasmon is taken as the first energy at which ε₁ rises through zero with an ε₂ under 2, or under 5 if that zero is sharp. The strongest peak of energy loss can lie far higher. Over 8 eV ε₁ often grazes zero, so the plasmon can be many eV wide, and another zero could have counted. Its energy hasn't been tested against measurement.", "The remaining notes are on the crystal's structure and ground state.", "r²SCAN puts the magnetic metals Cr, Fe and Co too low in energy beside many of their compounds, so one that has been made can seem unstable, most of all where that element is among its competing phases.", "r²SCAN can give a metal moments that are too large, or that the real one lacks, and can choose the wrong order."], "structure": {"cell": {"a": 4.991, "c": 3.889}, "sites": [["Y", "2e", 0, 0.5, 0.5], ["Cr", "1a", 0, 0, 0], ["Zn", "1c", 0.5, 0.5, 0], ["C", "1b", 0, 0, 0.5]], "relaxed_in": "r²SCAN", "starting_structure": "a calculated one from the Alexandria database"}, "values": {"unscreened_plasma_energy_of_free_electrons_eV": 2.92, "least_unscreened_plasma_energy_over_polarisations_eV": 2.7, "polarisation_of_plasmon_and_onset": "along c", "lowest_plasmon_eV": 14.21, "interband_onset_eV": null, "reflectance_percent": {"450 nm": 48, "550 nm": 47, "633 nm": 45, "650 nm": 45}, "permittivity_at_633_nm": {"ε1": 6.7, "ε2": 16}, "dip_in_reflectance": {"wavelength_nm": 670, "reflectance_percent": 44}, "interband_ε2": {"0.5 eV": 17, "0.75 eV": 26, "1 eV": 20, "1.25 eV": 16, "1.5 eV": 16, "2 eV": 16, "3 eV": 11, "5 eV": 5.7}, "colour_CIELAB": {"L*": 74, "a*": -2, "b*": -1, "C*": 2}, "sunlight_absorbed_by_an_opaque_piece_percent": 53, "daylight_through_a_10_nm_film_percent": 27, "width_of_hyperbolic_range_eV": 0.0, "absorption_of_a_small_sphere_in_water_um2_per_um3": {"400 to 700 nm": 16, "700 to 1350 nm": 6.0}, "mean_interband_ε2_from_800_to_2500_nm": 20}, "ground_state": {"method": "r²SCAN", "program": "dft", "energy_above_hull_meV_per_atom": 18, "magnetic_order": "ferromagnetic"}, "notes_on_the_results": {"notes": ["The free electrons' plasma energy is 2.92 eV (2.7 across c and 3.3 along c). The plasmon is given for light polarised along c, where the crystal conducts best. That polarisation's ε₁ first rises through zero at 0.44 eV, but with an ε₂ of 31 that is too damped to count as a plasmon. The lowest zero that is sharp, or has little loss, is the plasmon at 14.21 eV.", "Up to 8 eV, the mean ε₂ of the transitions between bands has a local peak of 27 at 0.7 eV. For light polarised along c, the ε₂ of the transitions between bands is already over 1 at 0.3 eV, the lowest energy that is looked at, so no onset is given. A clear window, in which it stays under 1 just above the plasmon, is looked for only where the plasmon lies under 5 eV.", "At 633 nm, depending on the polarisation, it reflects 44% across c and 48% along c, a contrast of 4 points.", "The absorption of a small sphere of it in water has no strong, clear peak between 0.5 and 5 eV, but rises to 77 μm² per μm³ by 5 eV. The sphere's plasmon needs ε₁ near −3.5 and a small ε₂.", "From 3.08 eV to 3.98 eV, ε₁ is negative for one polarisation and positive for another, and that is the widest of several such stretches. But to count as hyperbolic it has to be larger in size than ε₂ in both, and no such range is 0.05 eV wide. Within that stretch it comes nearest at 3.49 eV, where ε is 0.89 + 9.3i across c and −0.75 + 7.7i along c."]}, "run_times": {"this_property": ["r²SCAN single point with independent-particle optics (5 atoms, 882 k-points, 441-point k-mesh for the optics, 73 bands, k·p interpolation between the k-points, spin-polarised): 67 s on 4 vCPUs (AMD EPYC)."]}}